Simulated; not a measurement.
{"formula": "BaCaSe2", "space_group": "R-3m", "property": "dielectric response", "method": {"name": "r²SCAN perturbation theory for the field, and r²SCAN+rVV10 finite displacements for the vibrations, at 0 K", "program": "dft", "known_error": "In our tests against measurements, in r²SCAN, electronic permittivities of main-group and closed-shell compounds were typically 4% too high (65 crystals), and static ones under 20 were 4% off (85, mostly measured at room temperature)."}, "notes": ["The indices and the reflectance, at normal incidence, hold well below the gap and above the vibrations, and the polarisability is by Clausius and Mossotti's relation. A single permittivity is a mean over directions, and the single index and the reflectance follow from the mean electronic permittivity. The principal indices are listed lowest first, and the birefringence is their spread.", "Tensors have x along a and y in the plane of a and b, and a Born tensor is that of the atom at its site's listed position, with a row for each direction of the field.", "The listed frequencies are harmonic, at Γ and transverse, with each degenerate set given once. Stability away from Γ wasn't calculated.", "The remaining notes are on the crystal's structure and ground state.", "The gap in r²SCAN+rVV10 is typically 20 to 30% too narrow, by our tests."], "values": {"static_permittivity": 11.6, "electronic_permittivity": 5.05, "ionic_permittivity": 6.56, "refractive_index": 2.25, "principal_refractive_indices": [2.24, 2.24, 2.26], "birefringence": 0.02, "reflectance_below_the_gap": 0.147, "electronic_polarisability_Å3_per_formula_unit": 16.8, "static_permittivity_tensor": [[11.5, 0, 0], [0, 11.5, 0], [0, 0, 11.8]], "electronic_permittivity_tensor": [[5.02, 0, 0], [0, 5.02, 0], [0, 0, 5.11]], "born_charges_e": [{"site": "Ba", "mean": 2.58, "tensor": [[2.49, 0, 0], [0, 2.49, 0], [0, 0, 2.76]]}, {"site": "Ca", "mean": 2.34, "tensor": [[2.41, 0, 0], [0, 2.41, 0], [0, 0, 2.2]]}, {"site": "Se", "mean": -2.46, "tensor": [[-2.45, 0, 0], [0, -2.45, 0], [0, 0, -2.48]]}], "infrared_active_frequencies_cm-1": [97, 126, 158, 211], "permittivity_that_each_adds": [1.12, 1.89, 3.22, 0.32], "other_optical_frequencies_cm-1": [115, 151], "highest_polar_longitudinal_frequency_cm-1": 243}, "structure": {"cell": {"a": 4.416, "c": 21.794}, "sites": [["Ba", "3a", 0, 0, 0], ["Ca", "3b", 0, 0, 0.5], ["Se", "6c", 0, 0, 0.241]], "relaxed_in": "r²SCAN+rVV10", "starting_structure": "a calculated one from the Alexandria database"}, "ground_state": {"method": "r²SCAN+rVV10", "program": "dft", "energy_above_hull_meV_per_atom": 40, "magnetic_order": "none"}, "notes_on_the_results": {"notes": ["Of the 6.56 that the ions add to the mean permittivity, 3.22 comes from the vibration at 158 cm⁻¹ (kinetic energy 71% Ca and 28% Se), 1.89 from that at 126 cm⁻¹ (50% Ba and 49% Se) and 1.12 from that at 97 cm⁻¹ (58% Ba, 25% Se and 17% Ca). The polar vibrations' mean frequency, weighted by what each adds and taken over inverse squares, is 133 cm⁻¹.", "The lowest optical vibration's kinetic energy is 58% Ba, 25% Se and 17% Ca, and the highest one's 87% Ca.", "The structure's symmetry forbids piezoelectricity."]}, "run_times": {"this_property": ["r²SCAN+rVV10 finite-difference Γ-point phonons with their ground state (4 atoms, 108 k-points): 47 s on 4 vCPUs (Intel Xeon).", "r²SCAN DFPT permittivity and Born charges with their ground state (4 atoms, 108 k-points, further k-points of its own for the field's response): 51 s on 4 vCPUs (Intel Xeon).", "Together these used 6.5 vCPU-minutes."]}}